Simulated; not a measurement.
{"formula": "CeYbCuTe3", "space_group": "Cmcm", "property": "relaxed structure and formation energy", "method": {"name": "r²SCAN+rVV10", "program": "our DFT code"}, "notes": ["A learned potential took the relaxation's first steps, and DFT finished it. No distortion of lower symmetry was looked for, except any that an order of spins or orbitals brings, so the crystal may be unstable against one.", "The values with spin–orbit coupling rest on a further run, with no atom moved and the spins started along c. All the others leave it out. In our tests on six compounds, our DFT code and VASP differed by 0.01 eV per atom on average in the coupling's effect on the formation energy.", "The hull is built from a list of measured and predicted phases of these elements, in the same method. Most of those were relaxed by a learned potential and then loosely by DFT, which in a few left the potential's cell as it was.", "In our tests the cohesive energies of 22 transition metals missed by 0.4 eV per atom on average, and a compound carries its elements' errors in proportion.", "A label such as Te1 counts that element's sites, in the structure's order.", "The formation energy is relative to fcc Ce, fcc Yb, fcc Cu and trigonal Te.", "Our list of phases has no other structure of this formula, so none was compared.", "With spin–orbit coupling a gap in r²SCAN+rVV10 is usually too narrow, so it needn't be nearer the real one than the gap without.", "r²SCAN+rVV10 can choose the wrong magnetic order, or give one to a crystal that really has none.", "The moment on Ce is the spin alone, without the orbital moment, which opposes the spin and is usually larger."], "caution": "Some of these results are doubtful; see the notes after them.", "values": {"formation_energy_eV_per_atom": -1.311, "energy_above_hull_meV_per_atom": 80, "cohesive_energy_eV_per_atom": 4.35, "band_gap_eV": 0.15, "gap_is_direct": true, "least_direct_gap_eV": 0.15, "density_g_per_cm3": 7.2, "volume_Å3_per_atom": 29.21, "magnetic_order": "antiferromagnetic", "kind_of_order_is_decided_in_this_method": false, "net_moment_μB_per_formula_unit": 0.0, "formation_energy_with_spin_orbit_eV_per_atom": -1.289, "band_gap_with_spin_orbit_eV": 0.0, "dimensions_of_bonding": 3, "is_polar": false, "nearest_neighbours_Å": {"Cu–Te": 2.62, "Ce–Te": 3.15, "Yb–Te": 3.18}, "neighbours": {"Ce": "6 Te (4 at 3.15 and 2 at 3.18 Å) and 4 Cu at 3.65 Å [CeTe₆ octahedron, angles 86 to 94°]", "Yb": "6 Te (4 at 3.18 and 2 at 3.20 Å) [YbTe₆ trigonal prism]", "Cu": "4 Te (2 at 2.62 and 2 at 2.67 Å) and 4 Ce at 3.65 Å [CuTe₄ tetrahedron, angles 98 to 113°]", "Te1": "2 Cu at 2.67 Å (106° apart), 2 Ce at 3.18 Å and 2 Yb at 3.20 Å", "Te2": "1 Cu at 2.62 Å, 2 Ce at 3.15 Å and 2 Yb at 3.18 Å"}, "shortest_distances_of_other_pairs_Å": {"Yb–Cu": 3.69}, "lowest_mixture_of_other_formulas": [{"formula": "Yb5Te6", "space_group": "C2/m", "share_of_atoms": 0.367, "formation_energy_eV_per_atom": -1.755, "structure_is_from": "our own calculations"}, {"formula": "Ce10Te19", "space_group": "P4_2/n", "share_of_atoms": 0.362, "formation_energy_eV_per_atom": -1.563, "structure_is_from": "the Materials Project"}, {"formula": "Cu", "share_of_atoms": 0.167}, {"formula": "Ce2Te3", "space_group": "Pnma", "share_of_atoms": 0.104, "formation_energy_eV_per_atom": -1.74, "structure_is_from": "the Materials Project"}], "energy_above_that_mixture_meV_per_atom": 80}, "structure": {"cell": {"a": 4.275, "b": 13.997, "c": 11.718}, "sites": [["Ce", "4a", 0, 0, 0], ["Yb", "4c", 0, 0.2418, 0.25], ["Cu", "4c", 0, 0.5267, 0.25], ["Te", "4c", 0, 0.9123, 0.25], ["Te", "8f", 0, 0.3499, 0.5816]], "relaxed_in": "r²SCAN+rVV10", "before_relaxation": {"source": "a calculated one from the Open Quantum Materials Database", "space_group": "Cmcm", "cell": {"a": 4.322, "b": 14.194, "c": 11.818}, "sites": [["Ce", "4a", 0, 0, 0], ["Yb", "4c", 0, 0.2413, 0.25], ["Cu", "4c", 0, 0.5269, 0.25], ["Te", "4c", 0, 0.911, 0.25], ["Te", "8f", 0, 0.3497, 0.5807]]}}, "notes_on_the_results": {"notes": ["Through its 6 Te, Ce shares edges with 2 Ce, 2 Yb and 4 Cu, and corners with 2 Ce (Ce–Te–Ce 135°) and 8 Yb. Through its 6 Te, Yb shares faces with 2 Yb, edges with 2 Ce and 3 Cu, and corners with 8 Ce and 2 Cu. Through its 4 Te, Cu shares edges with 4 Ce and 3 Yb, and corners with 2 Yb and 2 Cu (Cu–Te–Cu 106°).", "r²SCAN leaves the 4f electron of trivalent Ce at the Fermi level, which can make an insulator a metal. A partly filled 4f shell has several states in r²SCAN, and a calculation can end in one that is up to 0.1 eV per atom above the lowest. r²SCAN binds trivalent Yb too weakly, by about 0.6 eV for each Yb atom beyond its usual error, and divalent YbCl₂ by 0.4, in our tests against measurement.", "The magnetic order is undecided, since the states that were compared may fill their orbitals differently.", "Its gap is called direct or indirect in the zone of the magnetic cell, which is twice as large as the crystal's primitive cell and folds its bands. r²SCAN puts ytterbium's filled 4f states too high, so the real gap may be much wider than r²SCAN's.", "With spin–orbit coupling any gap is at most 0.03 eV."], "on_the_method": {"known_error": "On compounds with a large volume per atom in our tests, it missed measured formation enthalpies by 0.06 eV per atom and volumes by 1.7% on average. Its competing phases and elements may have used any of our builds. Put on one zero, their energies agreed within 0.13 meV per atom in nine of ten, but about one magnetic run in fifty ended in another state."}}, "run_times": {"relaxation_and_ground_state": ["The learned potential PET-MAD, first guess at the structure, which DFT may not use (12 atoms): 10 s on 4 vCPUs (AMD EPYC).", "Our DFT code, r²SCAN+rVV10 single point (12 atoms, 24 k-points, spin-polarised): 4.0 min on 4 vCPUs (Intel Xeon).", "Our DFT code, r²SCAN+rVV10 single point, 12 runs (spin-polarised): from 2.1 min (12 atoms, 96 k-points, light settings) to 40 min (24 atoms, 60 k-points) on 16 vCPUs, summing to 2.4 h.", "Our DFT code, r²SCAN+rVV10 relaxation, with its SCF unconverged, 2 runs (spin-polarised): 3.3 min (12 atoms, 120 k-points) and 9.2 min (24 atoms, 36 k-points) on 16 vCPUs (Intel Xeon).", "Our DFT code, r²SCAN+rVV10 relaxation, 2 runs (12 atoms, spin-polarised): 9.1 min (288 k-points, 5 steps) and 23 min (120 k-points, 6 steps) on 16 vCPUs (Intel Xeon).", "Our DFT code, r²SCAN+rVV10 relaxation (24 atoms, 36 k-points, spin-polarised, 4 steps): 18 min on 32 vCPUs (Intel Xeon).", "Our DFT code, r²SCAN+rVV10 single point (12 atoms, 96 k-points, light settings): 20 s on 4 vCPUs (Intel Xeon).", "Our DFT code, r²SCAN+rVV10 single point with band energies, 5 runs (24 atoms, spin-polarised): from 14 min (20 k-points, bands at 16 k-points) to 46 min (60 k-points, bands at 30 k-points) on 16 vCPUs (Intel Xeon), summing to 2.8 h.", "Our DFT code, r²SCAN+rVV10+SOC single point with band energies, with its SCF unconverged, 2 runs (24 atoms, 20 k-points, bands at 16 k-points): 70 to 90 min each on 16 vCPUs (Intel Xeon).", "Our DFT code, r²SCAN+rVV10+SOC single point with band energies (24 atoms, 20 k-points, bands at 16 k-points): 68 min on 32 vCPUs (Intel Xeon).", "Together these used 184 vCPU-hours."]}}